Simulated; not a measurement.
{"material": "amorphous In₅₃Ga₂₇Zn₂₀ oxide", "family": "amorphous oxide semiconductors", "design": {"base": "In", "second": "Zn", "second_percent": 20, "third": "Ga", "third_percent": 27, "fourth": null, "fourth_percent": 0}, "nominal_atomic_percent": {"Ga": 11.25, "In": 22.08, "O": 58.33, "Zn": 8.33}, "method": "One cell of this glass, which learned potentials quenched from the melt and DFT then relaxed. One cell's values scatter about the glass's. Springs kept the hot anions from pairing. So fast a quench leaves more disorder than a real glass has, and the composition may really crystallise or unmix. VASP then calculated the cells in r²SCAN+rVV10 at one k-point, without spin. A cell counts as relaxed if no force is over 0.15 eV/Å. A learned potential proposes how the ions follow a strain or a field, and directions in which it slides are pinned. That can leave one cell's modulus a fifth too high. The moduli are Voigt's averages, an upper bound. Neighbours are counted within 1.32 times the cation's usual distance to its three nearest anions, and their means are over the cations. The mean bond length averages each kind of bond's median. The formation energy is from the elements' crystals and molecules, whose runs had their own cutoff and k-meshes, with no correction. The electrons' responses are plain r²SCAN's. ε∞ is from our DFT code, by perturbation theory on a 3×3×3 mesh, with the cells as VASP had relaxed them. The ions' part of κ is VASP's, with Born charges from a finite field at one k-point. The spectrum is VASP's, of independent electrons on a 3×3×3 mesh, with the empty bands raised by HSE06's shift. Tauc's line is fitted where α is 30,000 to 200,000 per cm, and no gap is given where it ends well below the cells' lowest transitions. The index is at 633 nm, from our DFT code's ε∞, with that spectrum's dispersion.", "check_against_measurements": {"summary": "Against measurements on dense films and bulk glasses of oxides and oxynitrides, this method's mean error, and its root-mean-square error in a change, were: density 1% low and 5% (45 cases); Young's modulus 18% low and 21% (29 cases); index 1% high and 3% (34 cases); dielectric constant κ 3% low and 37% (76 cases); Tauc gap 13% low and 23% (31 cases, and 1 with no value). Over amorphous materials of all sorts, they were 1% high and 2% for 50 bond lengths, and 1% high and 13% for 53 coordination numbers. No formation energy or thermal conductivity was compared. Those cases had ε∞ from VASP's finite field at one k-point, so the index and κ with our DFT code's ε∞ haven't been compared with measurements.", "properties": {"density": {"bar": "met", "least_change_taken_as_resolved": "12%"}, "Young's modulus": {"bar": "missed, with an error in a change of 21% (23% among films), against a bar of 11% and 64% for predicting no change", "least_change_taken_as_resolved": "26%"}, "refractive index": {"bar": "missed, with an error in a change of 4.1% among films, against a bar of 3.5% and 19% for predicting no change", "least_change_taken_as_resolved": "7%"}, "dielectric constant κ": {"bar": "missed, with an error in a change of 37% (45% among films), against a bar of 15% and 90% for predicting no change", "least_change_taken_as_resolved": "57%"}, "mean bond length": {"bar": "missed, with an error in a change of 2.7% among films, against a bar of 2% and 22% for predicting no change", "least_change_taken_as_resolved": "4%"}, "mean coordination number": {"bar": "missed, with an error in a change of 13% (15% among films), against a bar of 10% and 69% for predicting no change", "least_change_taken_as_resolved": "17%"}}}, "atoms_in_the_cell": {"Ga": 11, "In": 21, "O": 56, "Zn": 8}, "density_g_per_cm3": 6.23, "youngs_modulus_gpa": 102.758, "mean_coordination": 4.975, "mean_bond_length_angstrom": 2.064, "formation_energy_ev_per_atom": -1.791, "static_dielectric_constant": 14.443, "refractive_index": 2.125, "bulk_modulus_gpa": 109.391, "shear_modulus_gpa": 38.244, "electronic_dielectric_constant": 4.261, "hse06_gap_between_levels_at_gamma_ev": 2.346, "failures": [], "structure_from_the_learned_potential": {"cubic_cell_side_angstrom": 10.711, "positions_angstrom": {"Ga": [[4.58, 3.265, 3.308], [7.602, 4.105, 7.624], [2.834, 7.585, 5.757], [8.423, 8.531, 9.585], [6.197, 6.297, 10.433], [9.291, 6.966, 1.612], [4.906, 0.784, 1.209], [6.801, 5.332, 2.556], [8.968, 4.284, 10.421], [3.128, 5.758, 2.667], [7.971, 2.212, 2.21]], "In": [[9.728, 2.422, 5.555], [1.326, 10.338, 5.816], [0.324, 3.924, 2.253], [4.963, 5.418, 5.659], [7.596, 10.355, 4.712], [2.289, 1.465, 3.498], [10.467, 7.614, 4.634], [10.389, 6.149, 7.597], [7.351, 7.259, 7.17], [3.704, 2.013, 8.51], [4.438, 10.236, 6.171], [5.45, 7.993, 3.224], [7.472, 10.082, 1.109], [1.789, 8.587, 2.246], [6.893, 0.619, 7.801], [1.434, 8.962, 8.887], [1.746, 4.455, 5.504], [1.644, 0.62, 0.313], [9.841, 0.784, 9.007], [3.446, 5.386, 8.709], [0.94, 3.312, 8.616]], "O": [[3.779, 6.475, 6.985], [2.793, 3.734, 7.373], [1.242, 6.861, 8.938], [1.466, 5.697, 1.891], [1.373, 10.607, 2.356], [2.979, 0.753, 5.38], [6.613, 3.515, 2.875], [7.295, 9.267, 6.633], [4.475, 3.638, 9.621], [4.405, 6.593, 10.115], [8.587, 8.36, 0.659], [7.971, 10.372, 9.486], [1.699, 1.411, 8.925], [1.959, 4.463, 10.014], [5.356, 9.723, 0.936], [10.552, 7.905, 2.578], [3.609, 7.551, 2.202], [0.105, 3.902, 6.827], [6.891, 7.545, 9.246], [8.058, 3.734, 5.855], [6.095, 6.175, 4.107], [7.12, 4.69, 10.699], [6.368, 5.454, 7.256], [2.422, 9.088, 0.124], [1.676, 8.631, 4.505], [4.997, 3.451, 5.092], [6.289, 6.774, 1.514], [9.337, 7.985, 8.114], [3.643, 1.378, 0.053], [6.162, 0.767, 5.724], [10.508, 4.1, 4.25], [0.11, 10.149, 10.205], [8.205, 1.648, 4.08], [4.358, 1.464, 2.834], [4.513, 8.476, 5.075], [6.937, 2.63, 8.473], [3.127, 5.973, 4.508], [6.982, 9.35, 3.085], [4.212, 4.464, 1.92], [9.622, 9.573, 4.816], [0.389, 1.168, 4.588], [6.601, 1.574, 0.885], [2.557, 3.489, 3.838], [4.826, 0.351, 8.086], [9.001, 6.634, 5.861], [0.244, 10.134, 7.539], [9.901, 2.774, 9.654], [1.597, 2.46, 1.491], [9.91, 5.802, 0.318], [8.873, 5.051, 8.582], [8.558, 5.907, 2.91], [2.664, 9.065, 7.06], [8.967, 0.599, 1.818], [9.142, 3.453, 1.475], [1.034, 6.516, 6.0], [8.909, 1.016, 7.049]], "Zn": [[6.674, 2.564, 5.014], [8.838, 5.11, 4.66], [6.203, 3.023, 10.253], [3.17, 3.411, 0.527], [1.097, 6.062, 10.7], [4.186, 8.309, 0.241], [10.202, 0.062, 3.157], [9.274, 9.578, 6.823]]}}, "structure_relaxed_by_dft": {"cubic_cell_side_angstrom": 10.701, "positions_angstrom": {"Ga": [[4.584, 3.269, 3.296], [7.591, 4.094, 7.623], [2.829, 7.58, 5.75], [8.414, 8.517, 9.576], [6.185, 6.286, 10.426], [9.29, 6.961, 1.608], [4.9, 0.782, 1.203], [6.801, 5.328, 2.557], [8.963, 4.281, 10.41], [3.126, 5.753, 2.665], [7.976, 2.211, 2.214]], "In": [[9.722, 2.414, 5.556], [1.317, 10.331, 5.808], [0.327, 3.927, 2.245], [4.95, 5.406, 5.666], [7.599, 10.351, 4.715], [2.285, 1.473, 3.499], [10.447, 7.606, 4.627], [10.38, 6.139, 7.592], [7.337, 7.245, 7.157], [3.705, 2.012, 8.494], [4.436, 10.221, 6.169], [5.451, 7.99, 3.212], [7.467, 10.08, 1.111], [1.798, 8.574, 2.249], [6.886, 0.612, 7.798], [1.439, 8.953, 8.876], [1.736, 4.455, 5.488], [1.644, 0.616, 0.313], [9.828, 0.776, 9.005], [3.426, 5.389, 8.7], [0.934, 3.305, 8.604]], "O": [[3.782, 6.478, 6.989], [2.782, 3.732, 7.35], [1.264, 6.848, 8.922], [1.457, 5.707, 1.892], [1.394, 10.592, 2.359], [2.981, 0.755, 5.378], [6.61, 3.505, 2.881], [7.281, 9.256, 6.631], [4.472, 3.647, 9.595], [4.392, 6.587, 10.103], [8.573, 8.356, 0.665], [7.958, 10.363, 9.479], [1.697, 1.403, 8.907], [1.945, 4.451, 10.01], [5.351, 9.707, 0.935], [10.548, 7.909, 2.574], [3.613, 7.548, 2.198], [0.092, 3.907, 6.823], [6.885, 7.524, 9.227], [8.049, 3.718, 5.852], [6.076, 6.164, 4.105], [7.112, 4.68, 0.004], [6.351, 5.44, 7.257], [2.417, 9.084, 0.119], [1.667, 8.626, 4.5], [4.975, 3.444, 5.094], [6.292, 6.783, 1.516], [9.349, 7.972, 8.111], [3.637, 1.383, 0.041], [6.155, 0.769, 5.722], [10.505, 4.097, 4.248], [0.108, 10.133, 10.207], [8.206, 1.645, 4.084], [4.348, 1.464, 2.83], [4.507, 8.476, 5.054], [6.924, 2.614, 8.473], [3.118, 5.97, 4.513], [6.971, 9.362, 3.085], [4.221, 4.468, 1.898], [9.616, 9.563, 4.817], [0.392, 1.172, 4.583], [6.601, 1.571, 0.891], [2.553, 3.504, 3.81], [4.822, 0.346, 8.082], [8.984, 6.627, 5.859], [0.249, 10.127, 7.537], [9.883, 2.766, 9.637], [1.582, 2.452, 1.482], [9.912, 5.799, 0.313], [8.864, 5.05, 8.576], [8.562, 5.9, 2.917], [2.668, 9.061, 7.057], [8.971, 0.595, 1.814], [9.141, 3.452, 1.473], [1.026, 6.515, 5.996], [8.9, 1.012, 7.042]], "Zn": [[6.659, 2.562, 5.004], [8.824, 5.096, 4.664], [6.185, 3.02, 10.256], [3.166, 3.41, 0.526], [1.113, 6.075, 10.693], [4.184, 8.3, 0.238], [10.21, 0.043, 3.141], [9.266, 9.564, 6.828]]}}, "run_times": ["r²SCAN response to a field in our DFT code, 4 runs (96 to 101 atoms): 26 to 32 s each on one H100."]}